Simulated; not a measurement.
{"formula": "Ca3Ni6PtB2", "space_group": "R-3m", "property": "relaxed structure and formation energy", "method": {"name": "r²SCAN", "program": "dft", "known_error": "On alloys and other crystals with few anions or none in our tests, it missed measured formation enthalpies by 0.05 eV per atom and volumes by 1.5% on average. Its competing phases and elements may have used any of our builds. Put on one zero, their energies agreed within 0.13 meV per atom in nine of ten, but about one magnetic run in fifty ended in another state."}, "notes": ["A learned potential took the relaxation's first steps, and DFT finished it. No distortion of lower symmetry was looked for, except any that an order of spins or orbitals brings, so the crystal may be unstable against one.", "The values with spin–orbit coupling rest on a further run, with no atom moved. All the others leave it out.", "The hull is built from a list of measured and predicted phases of these elements, in the same method. Most of those were relaxed by a learned potential and then loosely by DFT, which in a few left the potential's cell as it was.", "In our tests the cohesive energies of 22 transition metals missed by 0.4 eV per atom on average, and a compound carries its elements' errors in proportion.", "The states at the Fermi level are averaged over about 0.1 eV.", "A label such as Ca1 counts that element's sites, in the structure's order.", "Our list of phases has no other structure of this formula, so none was compared."], "structure": {"cell": {"a": 5.123, "c": 21.535}, "sites": [["Ca", "3a", 0, 0, 0], ["Ca", "6c", 0, 0, 0.1445], ["Ni", "18h", 0.1629, 0.8371, 0.3959], ["Pt", "3b", 0, 0, 0.5], ["B", "6c", 0, 0, 0.3305]], "relaxed_in": "r²SCAN", "before_relaxation": {"source": "a calculated one from the Open Quantum Materials Database", "space_group": "R-3m", "cell": {"a": 5.169, "c": 21.766}, "sites": [["Ca", "3a", 0, 0, 0], ["Ca", "6c", 0, 0, 0.1446], ["Ni", "18h", 0.1634, 0.8366, 0.3962], ["Pt", "3b", 0, 0, 0.5], ["B", "6c", 0, 0, 0.331]]}}, "values": {"formation_energy_eV_per_atom": -0.477, "energy_above_hull_meV_per_atom": 0, "cohesive_energy_eV_per_atom": 4.83, "band_gap_eV": 0.0, "states_at_fermi_level_per_eV_per_atom": 0.18, "unenhanced_sommerfeld_coefficient_mJ_per_K2_per_mol_of_atoms": 0.43, "density_g_per_cm3": 7.01, "volume_Å3_per_atom": 13.6, "magnetic_order": "none", "formation_energy_with_spin_orbit_eV_per_atom": -0.473, "band_gap_with_spin_orbit_eV": 0.0, "states_at_fermi_level_with_spin_orbit_per_eV_per_atom": 0.17, "dimensions_of_bonding": 3, "is_polar": false, "nearest_neighbours_Å": {"Ni–B": 1.99, "Ni–Pt": 2.67, "Ca–Ni": 2.9, "Ca–Pt": 3.0}, "neighbours": {"Ca1": "12 Ni at 2.90 Å, 6 B at 2.96 Å and 2 Ca at 3.11 Å", "Ca2": "3 Pt at 3.00 Å, 4 Ca at 3.11 Å and 9 Ni at 3.11 Å", "Ni": "2 B at 1.99 and 2.02 Å (95° apart), 5 Ni (2 at 2.50, 2 at 2.62 and 1 at 2.70 Å), 1 Pt at 2.67 Å and 5 Ca (2 at 2.90 and 3 at 3.11 Å)", "Pt": "6 Ni at 2.67 Å and 6 Ca at 3.00 Å [icosahedron]", "B": "6 Ni (3 at 1.99 and 3 at 2.02 Å) and 3 Ca at 2.96 Å"}, "lowest_mixture_of_other_formulas": [{"formula": "Ca5Ni15B4", "space_group": "P6_3/mmc", "share_of_atoms": 0.471, "formation_energy_eV_per_atom": -0.298, "structure_is_from": "the Materials Project"}, {"formula": "CaNi12B6", "space_group": "R-3m", "share_of_atoms": 0.233, "formation_energy_eV_per_atom": -0.36, "structure_is_from": "the Materials Project"}, {"formula": "Ca3Pt2", "space_group": "R-3", "share_of_atoms": 0.208, "formation_energy_eV_per_atom": -0.911, "structure_is_from": "the Materials Project"}, {"formula": "CaNi4B", "space_group": "P6/mmm", "share_of_atoms": 0.088, "formation_energy_eV_per_atom": -0.279, "structure_is_from": "the Materials Project"}], "energy_above_that_mixture_meV_per_atom": -39}, "notes_on_the_results": {"notes": ["The formation energy is relative to fcc Ca, ferromagnetic fcc Ni, fcc Pt and α-rhombohedral B.", "The relaxed crystal is itself among the listed phases, one from OQMD.", "No lower state came from starting with parallel spins.", "It has no gap, as the valence and conduction bands overlap, by at least 0.52 eV.", "With spin–orbit coupling it has no gap, as the valence and conduction bands overlap by at least 0.47 eV. Without it there is none, as they overlap by at least 0.52 eV. The two overlaps come from different k-points, so a change in them needn't all be the coupling's."]}, "run_times": {"relaxation_and_ground_state": ["The learned potential PET-OMat, first guess at the structure, which DFT may not use (12 atoms): 10 s on 4 vCPUs (AMD EPYC).", "r²SCAN single point, 5 runs (12 atoms): from 11 s (196 k-points, light settings) to 22 s (196 k-points, spin-polarised, light settings) on 4 vCPUs (AMD EPYC), summing to 90 s.", "r²SCAN relaxation (12 atoms, 256 k-points, 5 steps): 10 s on 16 vCPUs (AMD EPYC).", "r²SCAN single point with band energies, 2 runs (12 atoms, 320 k-points): 13 s (bands at 150 k-points) and 31 s (bands at 524 k-points) on 16 vCPUs (AMD EPYC).", "r²SCAN single point with band energies (12 atoms, 320 k-points, bands at 15 k-points): 13 s on 4 vCPUs (AMD EPYC).", "r²SCAN single point with density of states (12 atoms, 196 k-points, 1,568-point k-mesh for the density of states): 10 s on 16 vCPUs (AMD EPYC).", "r²SCAN+SOC single point with density of states (12 atoms, 196 k-points, 1,568-point k-mesh for the density of states): 39 s on 16 vCPUs (AMD EPYC).", "r²SCAN+SOC single point with band energies (12 atoms, 196 k-points, bands at 9 k-points): 13 s on 16 vCPUs (AMD EPYC).", "Together these used 38 vCPU-minutes."]}}